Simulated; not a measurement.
{"formula": "Mn2V2O7", "space_group": "P-1", "property": "electric field gradients and quadrupole couplings", "method": {"name": "r²SCAN+U (U = 1.7 eV on Mn and 1 eV on V)", "program": "dft", "known_error": "In our tests on 74 crystals, none a known magnet or with a U, 83 quadrupole couplings lay typically 10% from the measured ones, but small ones can be far off, and in four salts with nearly degenerate d orbitals Fe's Mössbauer splittings were mostly 1.6 to 3 times too large."}, "notes": ["The gradients are for atoms at rest. Vzz is the tensor's principal value of largest size. A coupling is the size of eQVzz/h, for the isotope's tabulated quadrupole moment Q (Stone, IAEA, INDC(NDS)-0833, 2021). A site's number counts its element's sites in the structure's order.", "The gradients are those of the magnetic state, whose order, uneven filling of the orbitals or slight distortion can give a site a gradient or an asymmetry that the structure's symmetry forbids. Where it makes a site's atoms differ, the largest is given. An NQR line leaves out the hyperfine field of that order, which would split it.", "The remaining notes are on the crystal's structure and ground state.", "In our tests on oxides of divalent Mn or Ni, the gap in r²SCAN with a U was mostly too narrow, by up to 1.8 eV.", "r²SCAN+U can choose the wrong magnetic order, or give one to a crystal that really has none."], "caution": "Some of these results are doubtful; see the notes after them.", "structure": {"cell": {"a": 6.876, "b": 7.95, "c": 10.893, "alpha": 86.99, "beta": 71.82, "gamma": 83.56}, "sites": [["Mn", "2i", 0.0826, 0.1377, 0.0796], ["Mn", "2i", 0.1032, 0.1142, 0.5839], ["Mn", "2i", 0.4037, 0.4064, 0.4052], ["Mn", "2i", 0.4153, 0.4075, 0.9013], ["V", "2i", 0.0552, 0.5997, 0.149], ["V", "2i", 0.0744, 0.7134, 0.6379], ["V", "2i", 0.4318, 0.8326, 0.3686], ["V", "2i", 0.4342, 0.8479, 0.8709], ["O", "2i", 0.0053, 0.3913, 0.2052], ["O", "2i", 0.0274, 0.72, 0.2732], ["O", "2i", 0.0592, 0.9039, 0.7141], ["O", "2i", 0.1198, 0.33, 0.9304], ["O", "2i", 0.1217, 0.3062, 0.4228], ["O", "2i", 0.181, 0.8902, 0.465], ["O", "2i", 0.1883, 0.9136, 0.963], ["O", "2i", 0.3008, 0.591, 0.5617], ["O", "2i", 0.3077, 0.5816, 0.0536], ["O", "2i", 0.3961, 0.1812, 0.0433], ["O", "2i", 0.4025, 0.1815, 0.5429], ["O", "2i", 0.4464, 0.6706, 0.7883], ["O", "2i", 0.4535, 0.647, 0.2935], ["O", "2i", 0.4888, 0.9893, 0.2482]], "relaxed_in": "r²SCAN+U (U = 1.7 eV on Mn and 1 eV on V)", "starting_structure": "a calculated one from the Materials Project"}, "values": {"sites": {"Mn1": {"Vzz_1e21_V_per_m2": 2.73, "asymmetry": 0.82, "isotope": "55Mn", "quadrupole_coupling_size_MHz": 21.8, "highest_NQR_line_MHz": 5.94}, "Mn2": {"Vzz_1e21_V_per_m2": 2.31, "asymmetry": 0.86, "isotope": "55Mn", "quadrupole_coupling_size_MHz": 18.4, "highest_NQR_line_MHz": 4.99}, "Mn3": {"Vzz_1e21_V_per_m2": 2.55, "asymmetry": 0.3, "isotope": "55Mn", "quadrupole_coupling_size_MHz": 20.3, "highest_NQR_line_MHz": 5.99}, "Mn4": {"Vzz_1e21_V_per_m2": 4.85, "asymmetry": 0.15, "isotope": "55Mn", "quadrupole_coupling_size_MHz": 38.7, "highest_NQR_line_MHz": 11.5}, "V1": {"Vzz_1e21_V_per_m2": 4.34, "asymmetry": 0.31, "Vzz_axis": "at 83° to its shortest bond (to O)", "isotope": "51V", "quadrupole_coupling_size_MHz": 5.45, "highest_NQR_line_MHz": 1.16}, "V2": {"Vzz_1e21_V_per_m2": 8.69, "asymmetry": 0.48, "Vzz_axis": "at 88° to its shortest bond (to O)", "isotope": "51V", "quadrupole_coupling_size_MHz": 10.9, "highest_NQR_line_MHz": 2.28}, "V3": {"Vzz_1e21_V_per_m2": 3.67, "asymmetry": 0.17, "Vzz_axis": "at 71° to its shortest bond (to O)", "isotope": "51V", "quadrupole_coupling_size_MHz": 4.61, "highest_NQR_line_MHz": 0.986}, "V4": {"Vzz_1e21_V_per_m2": 5.16, "asymmetry": 0.41, "Vzz_axis": "towards a neighbouring O", "isotope": "51V", "quadrupole_coupling_size_MHz": 6.49, "highest_NQR_line_MHz": 1.37}, "O1": {"Vzz_1e21_V_per_m2": 3.72, "asymmetry": 0.47, "isotope": "17O", "quadrupole_coupling_size_MHz": 2.3, "highest_NQR_line_MHz": 0.664}, "O2": {"Vzz_1e21_V_per_m2": -2.76, "asymmetry": 0.77, "isotope": "17O", "quadrupole_coupling_size_MHz": 1.71, "highest_NQR_line_MHz": 0.469}, "O3": {"Vzz_1e21_V_per_m2": -3.43, "asymmetry": 0.3, "isotope": "17O", "quadrupole_coupling_size_MHz": 2.12, "highest_NQR_line_MHz": 0.626}, "O4": {"Vzz_1e21_V_per_m2": -3.9, "asymmetry": 0.31, "isotope": "17O", "quadrupole_coupling_size_MHz": 2.41, "highest_NQR_line_MHz": 0.711}, "O5": {"Vzz_1e21_V_per_m2": -4.22, "asymmetry": 0.45, "isotope": "17O", "quadrupole_coupling_size_MHz": 2.61, "highest_NQR_line_MHz": 0.757}, "O6": {"Vzz_1e21_V_per_m2": 2.04, "asymmetry": 0.52, "isotope": "17O", "quadrupole_coupling_size_MHz": 1.26, "highest_NQR_line_MHz": 0.361}, "O7": {"Vzz_1e21_V_per_m2": 2.4, "asymmetry": 0.85, "isotope": "17O", "quadrupole_coupling_size_MHz": 1.48, "highest_NQR_line_MHz": 0.403}, "O8": {"Vzz_1e21_V_per_m2": 2.74, "asymmetry": 0.29, "isotope": "17O", "quadrupole_coupling_size_MHz": 1.7, "highest_NQR_line_MHz": 0.501}, "O9": {"Vzz_1e21_V_per_m2": 2.44, "asymmetry": 0.56, "isotope": "17O", "quadrupole_coupling_size_MHz": 1.51, "highest_NQR_line_MHz": 0.429}, "O10": {"Vzz_1e21_V_per_m2": -3.81, "asymmetry": 0.37, "isotope": "17O", "quadrupole_coupling_size_MHz": 2.36, "highest_NQR_line_MHz": 0.69}, "O11": {"Vzz_1e21_V_per_m2": -3.15, "asymmetry": 0.38, "isotope": "17O", "quadrupole_coupling_size_MHz": 1.95, "highest_NQR_line_MHz": 0.569}, "O12": {"Vzz_1e21_V_per_m2": -3.39, "asymmetry": 0.54, "isotope": "17O", "quadrupole_coupling_size_MHz": 2.1, "highest_NQR_line_MHz": 0.598}, "O13": {"Vzz_1e21_V_per_m2": -3.33, "asymmetry": 0.26, "isotope": "17O", "quadrupole_coupling_size_MHz": 2.06, "highest_NQR_line_MHz": 0.611}, "O14": {"Vzz_1e21_V_per_m2": 4.57, "asymmetry": 0.11, "isotope": "17O", "quadrupole_coupling_size_MHz": 2.83, "highest_NQR_line_MHz": 0.847}}}, "ground_state": {"method": "r²SCAN+U", "program": "dft", "energy_above_hull_meV_per_atom": 0, "magnetic_order": "ferromagnetic", "kind_of_order_is_decided_in_this_method": false}, "notes_on_the_results": {"notes": ["By Löwdin's projections, V1's d orbitals hold 3.23 electrons, and dxy + dx²−y² − (dxz + dyz)/2 − dz² is +0.13, with z along the axis of Vzz; V2's d orbitals hold 3.20 electrons, and dxy + dx²−y² − (dxz + dyz)/2 − dz² is +0.20, with z along the axis of Vzz; V4's d orbitals hold 3.22 electrons, and dxy + dx²−y² − (dxz + dyz)/2 − dz² is +0.17, with z along the axis of Vzz. These counts move charge from anions to cations, so they compare only between sites with like neighbours, and to about 0.03 electron. A positive imbalance makes Vzz more positive, but uneven p orbitals, which aren't counted, often outweigh it.", "Where the asymmetry is near 1, Vzz's sign and axis say little.", "The remaining notes are on the crystal's structure and ground state.", "The magnetic order is undecided, since the lowest states are too close to rank with confidence.", "The gap depends on the order: in r²SCAN+U and on the same k-points, another state, with opposed spins and no net moment, has a gap that is 0.23 eV wider."]}, "run_times": {"this_property": ["r²SCAN+U single point with electric field gradients (44 atoms, 90 k-points, spin-polarised): 2.5 min on 16 vCPUs (AMD EPYC).", "r²SCAN+U single point (44 atoms, 90 k-points, spin-polarised): 3.2 min on 16 vCPUs (AMD EPYC).", "Together these used 92 vCPU-minutes."]}}